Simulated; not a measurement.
{"formula": "Rh4Cu15Au", "space_group": "P4/mmm", "property": "Mössbauer parameters", "of": {"nucleus": "197Au"}, "method": {"name": "r²SCAN", "program": "dft", "known_error": "Those of linear gold(I) were 11 to 38% too small, and those of square-planar gold(III) up to 1.9 mm/s off, most of all where the measured one is near zero."}, "notes": ["Spin–orbit coupling is left out, which can move the gradients at and beside Au. In our tests it moved some heavy elements' by next to nothing, and Bi's in Bi₂Se₃ by over half.", "The line was fitted to shifts from −1.47 to +2.45 mm/s, so one outside that range may be further off."], "caution": "Some of these results are doubtful; see the notes after them.", "structure": {"cell": {"a": 3.667, "c": 18.305}, "sites": [["Rh", "2g", 0, 0, 0.2038], ["Rh", "2g", 0, 0, 0.4017], ["Cu", "1c", 0.5, 0.5, 0], ["Cu", "2e", 0, 0.5, 0.5], ["Cu", "2h", 0.5, 0.5, 0.203], ["Cu", "2h", 0.5, 0.5, 0.4011], ["Cu", "4i", 0, 0.5, 0.1045], ["Cu", "4i", 0, 0.5, 0.3025], ["Au", "1a", 0, 0, 0]], "relaxed_in": "r²SCAN", "starting_structure": "a calculated one from the Alexandria database"}, "values": {"sites": {"Au": {"isomer_shift_mm_per_s": null, "quadrupole_splitting_mm_per_s": -0.01}}}, "ground_state": {"method": "r²SCAN", "program": "dft", "energy_above_hull_meV_per_atom": 29, "magnetic_order": "none"}, "notes_on_the_results": {"notes": ["The parameters are for atoms at rest. Velocities are for the γ ray of 77.3 keV. The splitting has the sign of eQVzz, for the ground level's tabulated quadrupole moment Q of +547 mb (Stone, IAEA, INDC(NDS)-0833, 2021).", "At Au the isomer shift comes out as +2.62 mm/s.", "At Au, a coarser mesh of k-points changes the quadrupole splitting by 0.01 mm/s.", "So its gradient, in 10²¹ V/m², isn't given as a value: Vzz = −0.049 along c and η = 0.", "By Löwdin's projections in the DFT code, Au's d orbitals hold 9.73 electrons, and dxy + dx²−y² − (dxz + dyz)/2 − dz² is +0.01, with z along the axis of Vzz. These counts move charge from anions to cations, so they compare only between sites with like neighbours, and to about 0.03 electron. A positive imbalance makes Vzz more positive, but uneven p orbitals, which aren't counted, often outweigh it.", "The isomer shift is against a source in Pt, from the density at the nucleus by a straight line that is fitted to the measured shifts of 12 sites. It misses those by nearly a fifth of their range, so the shift isn't given as a value."]}, "run_times": {"this_property": ["r²SCAN single point with electric field gradients (20 atoms, 864 k-points): 1.9 min on 4 vCPUs (Intel Xeon).", "r²SCAN single point with electric field gradients on a coarser k-mesh as a check (20 atoms, 392 k-points): 58 s on 4 vCPUs (Intel Xeon).", "r²SCAN single point (20 atoms, 900 k-points): 90 s on 16 vCPUs (Intel Xeon).", "Together these used 35 vCPU-minutes."]}}